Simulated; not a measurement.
{"formula": "La2HCl3", "space_group": "C2/m", "property": "effective masses", "method": {"name": "r²SCAN+rVV10 without spin–orbit coupling or phonons, as the bare bands' conductivity masses, averaged over each edge's carriers at 300 K", "program": "The DFT code and BoltzTraP2 26.3.1", "known_error": "We have no test on magnets or on bands as narrow as its holes', whose masses depend strongly on the functional, and whose real carriers often hop as small polarons."}, "notes": ["A carrier's mass is the harmonic mean over directions.", "The distance to the next band is the least at one k-point, among the states within 0.1 eV of the edge.", "The moments are held in their order, which a real crystal may have lost at 300 K. Another order, even of nearly the same energy, can halve or double a heavy mass.", "Coordinates of k are in the reciprocal axes of the conventional cell.", "The remaining notes are on the crystal's structure and ground state.", "r²SCAN+rVV10 can choose the wrong magnetic order, or give one to a crystal that really has none."], "caution": "The crystal's structure or ground state is in some doubt; see the notes after the results.", "structure": {"cell": {"a": 16.161, "b": 4.063, "c": 10.501, "beta": 117.3}, "sites": [["La", "4i", 0.1047, 0, 0.4602], ["La", "4i", 0.3617, 0, 0.202], ["H", "4i", 0.065, 0, 0.6556], ["Cl", "4i", 0.1581, 0, 0.0084], ["Cl", "4i", 0.2604, 0, 0.3732], ["Cl", "4i", 0.4499, 0, 0.7598]], "relaxed_in": "r²SCAN+rVV10", "starting_structure": "a calculated one from the Alexandria database"}, "values": {"electron_mass_mₑ": 2.0, "electron_masses_by_direction_mₑ": {"along b": 1.1, "at 13° from the normal to the ab plane": 2.0, "at 13° from a": 13}, "electron_density_of_states_mass_mₑ": 2.6, "effective_density_of_conduction_states_at_300_K_per_cm3": 1e+20, "conduction_bottom_at": "zone-boundary point k = (0, 0, 0.5)", "distance_to_the_next_conduction_band_of_its_spin_eV": 0.17, "hole_mass_mₑ": 3.9, "hole_masses_by_direction_mₑ": {"at 20° from the normal to the ab plane": 2.2, "along b": 3.8, "at 20° from a": 16}, "hole_density_of_states_mass_mₑ": 6.5, "effective_density_of_valence_states_at_300_K_per_cm3": 4.2e+20, "valence_top_at": "zone-boundary point k = (0, 0, 0.5)", "distance_to_the_next_valence_band_of_its_spin_eV": 0.7}, "ground_state": {"method": "r²SCAN+rVV10", "program": "dft", "energy_above_hull_meV_per_atom": 45, "magnetic_order": "antiferromagnetic"}, "notes_on_the_results": {"notes": ["The remaining notes are on the crystal's structure and ground state.", "In r²SCAN+rVV10, a gap as narrow as this crystal's is often half the real one, or less."]}, "run_times": {"this_property": ["r²SCAN+rVV10 single point with band energies, 5 runs (12 atoms, 144 k-points, spin-polarised): from 72 s to 1.7 min (both of those: bands at 320 k-points) on 16 vCPUs (Intel Xeon), summing to 7.2 min.", "BoltzTraP2, band interpolation and Boltzmann transport (12 atoms, 8 bands, 435 irreducible k-points): 6 s on 4 vCPUs (Intel Xeon).", "Together these used 1.9 vCPU-hours."]}}